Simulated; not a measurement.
{"material": "amorphous Ta₅₀Bi₂₆Al₁₄W₁₀ oxide", "family": "optical oxide films and glasses", "design": {"base": "Ta", "second": "Bi", "second_percent": 26, "third": "W", "third_percent": 10, "fourth": "Al", "fourth_percent": 14}, "nominal_atomic_percent": {"Al": 4.44, "Bi": 8.25, "O": 68.25, "Ta": 15.87, "W": 3.17}, "method": "The learned potential PET-MAD-S 1.6 cooled 6 melts of about 98 atoms (starting temperature 4100 to 4500 K) at 91 to 99 K/ps, with its pressure corrected to DFT's, to 45% of their starting temperature, and then to 300 K in a few ps. r²SCAN+rVV10 then relaxed each glass's atoms and volume at 0 K. Springs kept the hot anions from pairing. So fast a quench leaves more disorder than a real glass has, and the composition may really crystallise or unmix. VASP then calculated the cells in r²SCAN+rVV10 at one k-point, without spin. A cell counts as relaxed if no force is over 0.15 eV/Å. A learned potential proposes how the ions follow a strain or a field, and directions in which it slides are pinned. That can leave one cell's modulus a fifth too high. The moduli are Voigt's averages, an upper bound. Neighbours are counted within 1.32 times the cation's usual distance to its three nearest anions, and their means are over the cations. The mean bond length averages each kind of bond's median. The formation energy is from the elements' crystals and molecules, whose runs had their own cutoff and k-meshes, with no correction. The electrons' responses are plain r²SCAN's. ε∞ and the Born charges are from our DFT code, by perturbation theory on a 3×3×3 mesh, and the ions' part of κ from its r²SCAN+rVV10 forces at one k-point. For the charges and the ions' part, our DFT code first relaxed each cell's atoms and volume again, in r²SCAN+rVV10. ε∞, the other values and any relaxed structure shown are of the cells as VASP had relaxed them. The spectrum is VASP's, of independent electrons on a 2×2×2 mesh, with the empty bands raised by HSE06's shift. Tauc's line is fitted where α is 30,000 to 200,000 per cm, and no gap is given where it ends well below the cells' lowest transitions. The index is at 633 nm, from our DFT code's ε∞, with that spectrum's dispersion.", "check_against_measurements": {"summary": "Against measurements on dense films and bulk glasses of oxides and oxynitrides, this method's mean error, and its root-mean-square error in a change, were: density 1% low and 5% (45 cases); Young's modulus 18% low and 21% (29 cases); index 1% high and 3% (34 cases); dielectric constant κ 3% low and 37% (76 cases); Tauc gap 13% low and 23% (31 cases, and 1 with no value). Over amorphous materials of all sorts, they were 1% high and 2% for 50 bond lengths, and 1% high and 13% for 53 coordination numbers. No formation energy or thermal conductivity was compared. Those cases had ε∞, the Born charges and the forces from VASP, so the index and κ with our DFT code's haven't been compared with measurements.", "properties": {"density": {"bar": "met", "least_change_taken_as_resolved": "12%"}, "Young's modulus": {"bar": "missed, with an error in a change of 21% (23% among films), against a bar of 11% and 64% for predicting no change", "least_change_taken_as_resolved": "26%"}, "refractive index": {"bar": "missed, with an error in a change of 4.1% among films, against a bar of 3.5% and 19% for predicting no change", "least_change_taken_as_resolved": "7%"}, "dielectric constant κ": {"bar": "missed, with an error in a change of 37% (45% among films), against a bar of 15% and 90% for predicting no change", "least_change_taken_as_resolved": "57%"}, "Tauc gap": {"bar": "missed, with an error in a change of 23%, against a bar of 9% and 39% for predicting no change", "least_change_taken_as_resolved": "26%"}, "mean bond length": {"bar": "missed, with an error in a change of 2.7% among films, against a bar of 2% and 22% for predicting no change", "least_change_taken_as_resolved": "4%"}, "mean coordination number": {"bar": "missed, with an error in a change of 13% (15% among films), against a bar of 10% and 69% for predicting no change", "least_change_taken_as_resolved": "17%"}}}, "density_g_per_cm3": {"mean": 7.082, "standard_error": 0.07, "cells": 6}, "youngs_modulus_gpa": {"mean": 64.56, "standard_error": 2.502, "cells": 6}, "refractive_index": {"mean": 2.07, "standard_error": 0.019, "cells": 4}, "static_dielectric_constant": {"mean": 18.311, "standard_error": 1.245, "cells": 4}, "tauc_gap_ev": {"mean": 4.226, "standard_error": 0.066, "cells": 4}, "mean_coordination": {"mean": 5.38, "standard_error": 0.074, "cells": 6}, "mean_bond_length_angstrom": {"mean": 2.02, "standard_error": 0.008, "cells": 6}, "formation_energy_ev_per_atom": {"mean": -2.612, "standard_error": 0.006, "cells": 6}, "reuss_lower_bound_on_youngs_modulus_gpa": 47.672, "neighbours": {"Al": {"O": {"number": 4.462, "median_distance_angstrom": 1.78}}, "Bi": {"O": {"number": 5.625, "median_distance_angstrom": 2.32}}, "O": {"Al": {"number": 0.288, "median_distance_angstrom": 1.78}, "Bi": {"number": 0.67, "median_distance_angstrom": 2.32}, "Ta": {"number": 1.29, "median_distance_angstrom": 1.949}, "W": {"number": 0.248, "median_distance_angstrom": 1.855}}, "Ta": {"O": {"number": 5.532, "median_distance_angstrom": 1.949}}, "W": {"O": {"number": 5.263, "median_distance_angstrom": 1.855}}}, "spectrum": {"note": "Near and below the gap it includes the defect states that so fast a quench leaves.", "photon_energy_ev": [3.2, 3.7, 4.2, 4.7, 5.2, 5.7, 6.2, 6.7, 7.2], "epsilon_2": [0.0, 0.0, 0.074, 0.425, 1.53, 3.198, 4.68, 5.481, 5.539]}, "notes_on_the_results": {"remarks": ["HSE06's highest filled and lowest empty levels at Γ, which may be a defect's, lie 3.90, 4.26, 4.30, 4.00 eV apart in the cells. It puts the six levels on each side of the gap 0.93 eV further apart, on average, than r²SCAN does.", "Tauc's line is fitted to the cells' mean r²SCAN spectrum of independent electrons, raised by that much, where α is 30,000 to 200,000 cm⁻¹. α first reaches 10,000 cm⁻¹ at 4.35 eV and 100,000 cm⁻¹ at 5.05 eV.", "The cells' own indices are 2.025, 2.099, 2.102, 2.051, and those cells' mean density is 7.036 g/cm³."]}, "run_times": ["r²SCAN response to a field in our DFT code, 8 runs (97 to 98 atoms): 40 to 49 s each on one H100.", "r²SCAN+rVV10 relaxation in our DFT code, 4 runs (97 to 98 atoms): 75 to 109 s each on 8 vCPUs (AMD EPYC).", "r²SCAN+rVV10 force constants in our DFT code, along moves proposed by the learned potential PET-MAD-S 1.6, 4 runs (97 to 98 atoms): 169 to 349 s each on 8 vCPUs (AMD EPYC, Intel Xeon)."]}